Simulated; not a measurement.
{"material": "amorphous Y₁O₀.₉₁N₀.₃₉ on monolayer MoS₂", "family": "amorphous insulators on monolayer channels", "design": {"channel": "MoS2", "host": "Y", "guest": null, "share": 0.5, "nitrogen": 0.3}, "what": "one periodic stack of amorphous Y₁O₀.₉₁N₀.₃₉ and monolayer MoS₂, with two interfaces", "formula": "Mo12Y48H8N20O46S24", "method": "A stack is periodic, with one perfect trigonal prismatic sheet of 12 formula units between the two faces of a film of the insulator. The film was melted and quenched alone by the learned potential PET-MAD, with every mass set to 25 u, and four hydrogens on each face, which extra anions balance (two H₂O in an oxide). Restraints kept it within 21 Å, the anions apart, and each hydrogen on an anion near its face. That potential, with D3's dispersion, laid the sheet on the film and set the stack's height. Then r²SCAN+rVV10 relaxed its atoms for up to about eight steps at Γ, and r²SCAN at one other k-point lined up the sheet and the film's middle by the potentials at their atoms. The insulator's edges are medians over 6 cells of the glass alone, which PET-MAD quenched and r²SCAN relaxed. They are from PBE0 with 1/ε∞ of exact exchange, in one snapshot of PET-MAD's zero-point and 300 K vibrations. The sheet is cut from the 2H crystal, as r²SCAN+rVV10 relaxes that. Its edges are the free sheet's in HSE06, each moved as spin–orbit coupling moves r²SCAN's. The code is our DFT code, but for the crystal, the spin–orbit shifts and the glass's ε∞, which are VASP's.", "check_against_measurements": {"summary": "This method failed its check, against 20 barriers for holes by photoemission on MoS₂ and WS₂ of one or more layers. A change of insulator was 1.31 eV off (root mean square), where 0.5 was allowed and predicting no change gives 1.28. The values were 1.0 eV off, and the worst, one each of TiO₂ and ZnO, 2.5 eV. Three changes of channel on silica were 0.95 eV off, against 0.57. Six conduction edges by internal photoemission were from 0.4 eV too low to 1.4 eV too high. These figures are from before hydrogen was tethered to the anions in the melt. The channel's gap, which the barrier for electrons subtracts, is unchecked, as are the density, the permittivity and the bonds.", "properties": {}}, "caveats": ["The barriers rest on the dipoles of the film's faces, which the potential and the assumed amount of hydrogen set, and the standard errors leave that out. The potential feels no long-range field, and nothing keeps a film unpolarised. So a stack's barriers are for the film's middle, between faces whose own can differ by 2 eV. An insulator that is grown on a sheet may meet it quite differently, and its screening of the sheet's gap isn't included.", "A stack has a gap if r²SCAN gives it over 0.3 eV at its one k-point. The others are averaged in, and the mean is unsound if they are the majority.", "By our own rule, a cell is partly crystallised if its cations' strongest Bragg peak is over half a perfect crystal's. Glassy ones have 0.15 to 0.4 of it, and some lie between.", "The hybrid's gaps of these glasses can miss those of real films by about 2 eV either way. Silica's is 9.9 eV against a measured 8.9 (Afanas'ev and Stesmans, 2000).", "The quick quench leaves defects in some films, such as molecules of water, or silicon with under four anions."], "caution": "Some of these results are doubtful; see the notes after them.", "this_stack": {"electron_barrier_ev": null, "hole_barrier_ev": null, "r2scan_gap_at_one_k_point_ev": 0.082}, "mean_of_all_stacks": {"electron_barrier_ev": null, "hole_barrier_ev": null, "percent_with_a_gap": 18.75}, "partly_crystallised": false, "strongest_bragg_peak_of_the_cations": 0.43, "closest_pair_across_without_hydrogen": {"atoms": "S–N", "angstrom": 2.98}, "hydrogens_on_no_anion": 0, "oxygens_with_two_or_more_hydrogens": 0, "quench_ps": 14.4, "structure_from_learned_potential": {"lattice_angstrom": [[11.0, 0.0, 0.0], [-5.5, 9.526, 0.0], [0.0, 0.0, 24.94]], "sites_fractional": [["Mo", 0.1657, 0.6704, 0.0539], ["S", 0.8358, 0.3419, 0.9963], ["S", 0.8357, 0.3394, 0.119], ["Mo", 0.3337, 0.0062, 0.0531], ["S", 0.9968, 0.6709, 0.9936], ["S", 0.0029, 0.6758, 0.1176], ["Mo", 0.1675, 0.1715, 0.0528], ["S", 0.8313, 0.8392, 0.9932], ["S", 0.836, 0.842, 0.1166], ["Mo", 0.3348, 0.5068, 0.0544], ["S", 0.9993, 0.1724, 0.9915], ["S", 0.0039, 0.1719, 0.1166], ["Mo", 0.5012, 0.8397, 0.0541], ["S", 0.1669, 0.5034, 0.9923], ["S", 0.168, 0.5068, 0.1174], ["Mo", 0.5019, 0.3387, 0.0551], ["S", 0.1662, 0.0043, 0.9906], ["S", 0.1683, 0.0069, 0.1158], ["Mo", 0.6668, 0.6717, 0.0556], ["S", 0.3372, 0.3413, 0.9916], ["S", 0.3329, 0.3371, 0.1159], ["Mo", 0.8342, 0.0071, 0.0547], ["S", 0.5027, 0.6736, 0.992], ["S", 0.5002, 0.6745, 0.1171], ["Mo", 0.6671, 0.1724, 0.0564], ["S", 0.3331, 0.837, 0.9912], ["S", 0.3308, 0.8383, 0.114], ["Mo", 0.8334, 0.5064, 0.0572], ["S", 0.5033, 0.1742, 0.9921], ["S", 0.498, 0.1705, 0.1176], ["Mo", 0.0008, 0.8403, 0.0544], ["S", 0.6692, 0.505, 0.9941], ["S", 0.6652, 0.505, 0.1188], ["Mo", 0.0022, 0.3389, 0.056], ["S", 0.6679, 0.0082, 0.9925], ["S", 0.6677, 0.0047, 0.1173], ["O", 0.1244, 0.3166, 0.8459], ["N", 0.3857, 0.4006, 0.4266], ["O", 0.4894, 0.1238, 0.5477], ["O", 0.6895, 0.7424, 0.5495], ["N", 0.453, 0.9036, 0.233], ["Y", 0.6386, 0.8374, 0.618], ["Y", 0.2929, 0.1819, 0.3564], ["O", 0.7955, 0.9824, 0.8533], ["O", 0.0433, 0.0679, 0.7736], ["O", 0.2409, 0.8198, 0.5031], ["O", 0.654, 0.1959, 0.2745], ["N", 0.5748, 0.1798, 0.7797], ["N", 0.1298, 0.4531, 0.4485], ["Y", 0.6422, 0.1458, 0.6145], ["N", 0.0492, 0.1024, 0.5382], ["Y", 0.3218, 0.8537, 0.5922], ["O", 0.3166, 0.7674, 0.7602], ["Y", 0.7107, 0.0375, 0.2447], ["Y", 0.502, 0.5739, 0.504], ["Y", 0.1024, 0.981, 0.6922], ["O", 0.8262, 0.5637, 0.6243], ["O", 0.5036, 0.9106, 0.4214], ["N", 0.9161, 0.2256, 0.2332], ["O", 0.8622, 0.289, 0.36], ["O", 0.9126, 0.8149, 0.8759], ["Y", 0.295, 0.7476, 0.8519], ["O", 0.3031, 0.0695, 0.7395], ["O", 0.0005, 0.7558, 0.7204], ["Y", 0.6075, 0.1246, 0.361], ["N", 0.267, 0.0847, 0.4467], ["O", 0.0468, 0.797, 0.3672], ["Y", 0.4226, 0.0922, 0.2555], ["O", 0.4847, 0.3483, 0.3143], ["Y", 0.4654, 0.2604, 0.4854], ["N", 0.1934, 0.2398, 0.6634], ["O", 0.5963, 0.9146, 0.764], ["Y", 0.7682, 0.6636, 0.6895], ["N", 0.7156, 0.6568, 0.3452], ["Y", 0.5967, 0.4501, 0.3896], ["O", 0.7658, 0.2744, 0.8816], ["Y", 0.8151, 0.9771, 0.7508], ["Y", 0.884, 0.3585, 0.4442], ["O", 0.6926, 0.9906, 0.3306], ["O", 0.7208, 0.7206, 0.2325], ["O", 0.1607, 0.6447, 0.6256], ["O", 0.1554, 0.8401, 0.8259], ["O", 0.2372, 0.5149, 0.7092], ["N", 0.2139, 0.9726, 0.6139], ["Y", 0.2656, 0.8942, 0.408], ["Y", 0.1741, 0.5957, 0.5142], ["Y", 0.9031, 0.3846, 0.2794], ["Y", 0.6098, 0.0591, 0.4873], ["O", 0.7156, 0.4851, 0.7412], ["Y", 0.3017, 0.4877, 0.6234], ["N", 0.4355, 0.649, 0.8432], ["Y", 0.1516, 0.9699, 0.5238], ["O", 0.9356, 0.5081, 0.5206], ["Y", 0.2352, 0.4657, 0.3704], ["Y", 0.325, 0.0526, 0.8282], ["O", 0.8741, 0.2134, 0.7806], ["O", 0.9322, 0.9905, 0.2924], ["Y", 0.8121, 0.6277, 0.5422], ["Y", 0.0312, 0.0801, 0.8599], ["Y", 0.9722, 0.3807, 0.8448], ["N", 0.5036, 0.932, 0.6464], ["O", 0.0687, 0.5918, 0.8821], ["O", 0.3694, 0.4018, 0.7749], ["Y", 0.1342, 0.6469, 0.7141], ["Y", 0.9409, 0.6974, 0.8045], ["Y", 0.4966, 0.3128, 0.7408], ["N", 0.8585, 0.274, 0.6561], ["N", 0.686, 0.5535, 0.468], ["O", 0.1279, 0.2451, 0.3414], ["Y", 0.0879, 0.1837, 0.2535], ["O", 0.9797, 0.5124, 0.7762], ["Y", 0.3561, 0.2059, 0.6154], ["Y", 0.1847, 0.3001, 0.4975], ["O", 0.5972, 0.5128, 0.8715], ["Y", 0.8687, 0.7426, 0.4183], ["Y", 0.5364, 0.5474, 0.2758], ["O", 0.9063, 0.5897, 0.2499], ["O", 0.5422, 0.6341, 0.6713], ["N", 0.8569, 0.9274, 0.6662], ["N", 0.635, 0.2523, 0.4372], ["O", 0.7531, 0.7525, 0.7782], ["N", 0.4266, 0.6383, 0.3232], ["Y", 0.9038, 0.1038, 0.3675], ["Y", 0.9539, 0.4645, 0.6059], ["Y", 0.9062, 0.7781, 0.2922], ["N", 0.3818, 0.0356, 0.3411], ["O", 0.8126, 0.904, 0.417], ["Y", 0.8429, 0.9628, 0.5051], ["Y", 0.3053, 0.6674, 0.2606], ["Y", 0.4552, 0.9862, 0.7249], ["O", 0.3371, 0.4929, 0.2263], ["O", 0.2614, 0.1759, 0.8719], ["Y", 0.358, 0.4167, 0.8617], ["O", 0.2444, 0.1232, 0.2618], ["Y", 0.6504, 0.0696, 0.8365], ["Y", 0.7868, 0.3249, 0.7341], ["Y", 0.5966, 0.7964, 0.3732], ["O", 0.3836, 0.6595, 0.5565], ["O", 0.8335, 0.142, 0.4542], ["N", 0.729, 0.0365, 0.5614], ["O", 0.1104, 0.3935, 0.5705], ["Y", 0.4504, 0.6609, 0.7513], ["O", 0.9473, 0.8161, 0.4996], ["Y", 0.1516, 0.3007, 0.7447], ["Y", 0.9731, 0.1566, 0.6151], ["O", 0.1257, 0.5251, 0.3066], ["O", 0.4392, 0.961, 0.8686], ["Y", 0.6723, 0.7484, 0.8596], ["O", 0.5364, 0.2384, 0.6651], ["N", 0.3883, 0.3755, 0.552], ["H", 0.3282, 0.4685, 0.1888], ["H", 0.4476, 0.8925, 0.1923], ["H", 0.8654, 0.5798, 0.2148], ["H", 0.734, 0.7377, 0.1945], ["H", 0.9517, 0.7966, 0.9074], ["H", 0.6388, 0.4628, 0.8876], ["H", 0.7386, 0.2833, 0.9174], ["H", 0.0513, 0.6063, 0.9189]]}, "structure_after_r2scan": {"lattice_angstrom": [[11.0, 0.0, 0.0], [-5.5, 9.526, 0.0], [0.0, 0.0, 24.94]], "sites_fractional": [["Mo", 0.2032, 0.7047, 0.0559], ["S", 0.8731, 0.3731, 0.9974], ["S", 0.8722, 0.3702, 0.1228], ["Mo", 0.3698, 0.0378, 0.0548], ["S", 0.0338, 0.7043, 0.9955], ["S", 0.0398, 0.7072, 0.1202], ["Mo", 0.2018, 0.2031, 0.0553], ["S", 0.8703, 0.8745, 0.9958], ["S", 0.8724, 0.8731, 0.12], ["Mo", 0.3715, 0.5388, 0.0562], ["S", 0.0346, 0.2047, 0.994], ["S", 0.039, 0.2051, 0.1216], ["Mo", 0.5364, 0.8721, 0.0559], ["S", 0.2034, 0.5356, 0.9948], ["S", 0.2063, 0.5413, 0.1198], ["Mo", 0.5391, 0.3719, 0.0562], ["S", 0.2017, 0.0365, 0.9929], ["S", 0.2057, 0.0393, 0.1188], ["Mo", 0.7038, 0.7052, 0.0575], ["S", 0.3707, 0.3712, 0.9932], ["S", 0.3702, 0.3692, 0.117], ["Mo", 0.8717, 0.0411, 0.0584], ["S", 0.5394, 0.7059, 0.9935], ["S", 0.5354, 0.7055, 0.1189], ["Mo", 0.7054, 0.2059, 0.0589], ["S", 0.3691, 0.8694, 0.9925], ["S", 0.3678, 0.8725, 0.1166], ["Mo", 0.8708, 0.5375, 0.059], ["S", 0.5408, 0.2061, 0.994], ["S", 0.5341, 0.2031, 0.1195], ["Mo", 0.0384, 0.8733, 0.0572], ["S", 0.7079, 0.5399, 0.9953], ["S", 0.702, 0.5369, 0.1204], ["Mo", 0.0377, 0.3704, 0.0589], ["S", 0.7056, 0.0412, 0.9953], ["S", 0.7027, 0.037, 0.1211], ["O", 0.1077, 0.3061, 0.8434], ["N", 0.3784, 0.3941, 0.4265], ["O", 0.4815, 0.1196, 0.5473], ["O", 0.6816, 0.7328, 0.5487], ["N", 0.4578, 0.8863, 0.2325], ["Y", 0.6239, 0.8279, 0.6154], ["Y", 0.2901, 0.1711, 0.3557], ["O", 0.7779, 0.9728, 0.8551], ["O", 0.0247, 0.0579, 0.7714], ["O", 0.2325, 0.8122, 0.5021], ["O", 0.6503, 0.1811, 0.2729], ["N", 0.5614, 0.1747, 0.7806], ["N", 0.1197, 0.4458, 0.4476], ["Y", 0.6314, 0.1359, 0.6144], ["N", 0.0383, 0.0944, 0.5362], ["Y", 0.3095, 0.8444, 0.5917], ["O", 0.2997, 0.7617, 0.7581], ["Y", 0.7133, 0.0186, 0.2465], ["Y", 0.4936, 0.565, 0.5046], ["Y", 0.0884, 0.9731, 0.69], ["O", 0.813, 0.5504, 0.6234], ["O", 0.4938, 0.9016, 0.4214], ["N", 0.9126, 0.2168, 0.2256], ["O", 0.8593, 0.2793, 0.3572], ["O", 0.888, 0.7978, 0.8742], ["Y", 0.2776, 0.7357, 0.8489], ["O", 0.2868, 0.0594, 0.7398], ["O", 0.9846, 0.7474, 0.7177], ["Y", 0.6042, 0.1176, 0.3602], ["N", 0.2661, 0.0759, 0.4453], ["O", 0.0408, 0.8005, 0.3639], ["Y", 0.4166, 0.0729, 0.2551], ["O", 0.4804, 0.34, 0.3145], ["Y", 0.4582, 0.2556, 0.4855], ["N", 0.1824, 0.2311, 0.6624], ["O", 0.5803, 0.9065, 0.7647], ["Y", 0.7517, 0.6545, 0.6859], ["N", 0.7105, 0.6505, 0.3443], ["Y", 0.5908, 0.4419, 0.3904], ["O", 0.7597, 0.2583, 0.8874], ["Y", 0.7984, 0.971, 0.7474], ["Y", 0.8758, 0.3495, 0.4427], ["O", 0.687, 0.9806, 0.3323], ["O", 0.7091, 0.7246, 0.2321], ["O", 0.1464, 0.6345, 0.6234], ["O", 0.1292, 0.8209, 0.8286], ["O", 0.2243, 0.5078, 0.7086], ["N", 0.2031, 0.964, 0.6131], ["Y", 0.2613, 0.8859, 0.4073], ["Y", 0.1638, 0.5883, 0.5138], ["Y", 0.8923, 0.3729, 0.2759], ["Y", 0.5973, 0.0513, 0.4871], ["O", 0.7049, 0.482, 0.7421], ["Y", 0.2923, 0.4799, 0.6232], ["N", 0.4188, 0.639, 0.8412], ["Y", 0.1436, 0.9646, 0.5224], ["O", 0.9253, 0.4973, 0.5192], ["Y", 0.2278, 0.4526, 0.3713], ["Y", 0.3011, 0.0368, 0.8276], ["O", 0.8535, 0.2033, 0.7821], ["O", 0.9178, 0.9892, 0.2877], ["Y", 0.8072, 0.6217, 0.5414], ["Y", 0.0113, 0.0714, 0.8564], ["Y", 0.9575, 0.3722, 0.8445], ["N", 0.4917, 0.9227, 0.646], ["O", 0.0773, 0.5695, 0.891], ["O", 0.3555, 0.3908, 0.7744], ["Y", 0.118, 0.6374, 0.7123], ["Y", 0.9134, 0.6856, 0.7988], ["Y", 0.4834, 0.3039, 0.7412], ["N", 0.8475, 0.263, 0.6564], ["N", 0.6782, 0.5446, 0.4682], ["O", 0.1229, 0.232, 0.3413], ["Y", 0.0912, 0.1838, 0.2541], ["O", 0.9657, 0.5071, 0.777], ["Y", 0.3465, 0.1975, 0.6155], ["Y", 0.1748, 0.2962, 0.4993], ["O", 0.5786, 0.5072, 0.8759], ["Y", 0.8644, 0.7359, 0.4171], ["Y", 0.5354, 0.5406, 0.278], ["O", 0.8873, 0.5774, 0.2498], ["O", 0.5272, 0.6246, 0.6698], ["N", 0.8428, 0.9185, 0.6642], ["N", 0.627, 0.249, 0.4352], ["O", 0.7346, 0.745, 0.7751], ["N", 0.4194, 0.6265, 0.3242], ["Y", 0.8984, 0.0952, 0.3689], ["Y", 0.9413, 0.4514, 0.6043], ["Y", 0.8999, 0.7772, 0.2908], ["N", 0.3777, 0.024, 0.339], ["O", 0.8049, 0.8941, 0.4163], ["Y", 0.8311, 0.953, 0.5042], ["Y", 0.2999, 0.6484, 0.2605], ["Y", 0.4423, 0.9806, 0.7243], ["O", 0.325, 0.4662, 0.2293], ["O", 0.2413, 0.1637, 0.8717], ["Y", 0.3406, 0.4072, 0.8598], ["O", 0.2365, 0.1078, 0.2597], ["Y", 0.6349, 0.0622, 0.8361], ["Y", 0.7728, 0.3182, 0.7336], ["Y", 0.5877, 0.7873, 0.3748], ["O", 0.3748, 0.6502, 0.5559], ["O", 0.818, 0.1308, 0.4521], ["N", 0.7151, 0.0268, 0.5598], ["O", 0.0997, 0.3845, 0.5699], ["Y", 0.437, 0.6562, 0.7492], ["O", 0.9412, 0.8086, 0.4981], ["Y", 0.1401, 0.2935, 0.7429], ["Y", 0.9609, 0.1467, 0.6139], ["O", 0.1157, 0.5063, 0.3023], ["O", 0.4203, 0.9496, 0.8669], ["Y", 0.6544, 0.7406, 0.8567], ["O", 0.525, 0.2266, 0.6662], ["N", 0.378, 0.3672, 0.5526], ["H", 0.3262, 0.4456, 0.1918], ["H", 0.4577, 0.8551, 0.1937], ["H", 0.8485, 0.5683, 0.2143], ["H", 0.7225, 0.7295, 0.1939], ["H", 0.946, 0.7861, 0.9003], ["H", 0.6244, 0.461, 0.8915], ["H", 0.715, 0.2719, 0.918], ["H", 0.0454, 0.6108, 0.9176]]}, "definitions": "The barrier for holes is the channel's valence edge less the insulator's, and that for electrons is the insulator's conduction edge less the channel's. By our own rule, the glass's valence edge passes over one filled level for every 20 anions, which in oxides usually puts it 0.2 to 0.7 eV under the highest, and with nitrogen can put it further. Its conduction edge passes over up to as many empty levels that are spread over fewer than ten atoms.", "notes_on_the_results": {"caveats": ["Half or more of this design's stacks partly crystallised, so its mean barriers aren't those of a wholly amorphous insulator."], "why_null": "Most of this design's stacks have no gap, so charge can cross their interfaces and pin the line-up. The mean barriers are left null, as are those of each stack with no gap."}, "run_times": ["r²SCAN and HSE06 on the channel in our DFT code, 2 runs (3 to 12 atoms): 8 to 30 s each on 16 vCPUs (AMD EPYC, Intel Xeon).", "melt, quench and vibrations of the glass with PET-MAD, 6 runs (99 atoms): 997 to 1,136 s each on 4 vCPUs (Intel Xeon).", "r²SCAN relaxation of the glass in our DFT code, 6 runs (99 atoms): 90 to 743 s each on 16 vCPUs (AMD EPYC).", "levels of the glass in our DFT code, once with HSE06 and twice with dielectric-dependent PBE0, 6 runs (99 atoms): 201 to 365 s each on 16 vCPUs (AMD EPYC).", "melt and quench of the film with PET-MAD, 16 runs (122 atoms): 657 to 1,640 s each on 4 vCPUs (AMD EPYC, Intel Xeon).", "relaxation of the sheet on the film with PET-MAD and D3, 16 runs (158 atoms): 178 to 999 s each on 4 vCPUs (AMD EPYC, Intel Xeon).", "r²SCAN+rVV10 relaxation of the stack in our DFT code, 16 runs (158 atoms): 54 to 138 s each on 16 vCPUs (AMD EPYC, Intel Xeon)."]}